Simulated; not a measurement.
{"formula": "EuPtGe3", "space_group": "I4mm", "property": "optical response and colour of a metal", "method": {"name": "r²SCAN", "program": "dft", "known_error": "In our tests on 21 metals, its reflectance near 633 nm missed the measured one by 4 percentage points in the median, but by 19 to 28 in copper, TiN and AuAl₂, and in an earlier test by 38 in VN."}, "notes": ["The spectrum is that of independent particles, without local fields or spin–orbit coupling. The free electrons' damping isn't calculated, but taken as 0.1 eV. The transitions between bands are smeared by 0.1 eV, and their lifetimes, which would smooth peaks and dips, are left out.", "A reflectance is a flat surface's at normal incidence, and the colour is that of its mirror reflection in daylight. They and ε are means over polarisations. The film is free-standing and has that mean ε, and the sunlight is AM1.5G. The sphere is far smaller than the wavelength, and a value for a range is a mean over photon energy. The dip is the lowest clear local minimum from 390 to 750 nm, and its place is only rough.", "These are the figures of the magnetic order that is given, and can change much with that order. The plasma energy and colour can be far off if the moments are false. r²SCAN misplaces the f levels of Eu, so the transitions from or to them are unreliable.", "The lowest plasmon is taken as the first energy at which ε₁ rises through zero with an ε₂ under 2, or under 5 if that zero is sharp. The strongest peak of energy loss can lie far higher. Over 8 eV ε₁ often grazes zero, so the plasmon can be many eV wide, and another zero could have counted. Its energy hasn't been tested against measurement.", "The remaining notes are on the crystal's structure and ground state.", "r²SCAN puts Eu's filled 4f levels too high, which narrows the gap of a compound of divalent Eu or closes it, and its volume can be 5% too small.", "r²SCAN can choose the wrong magnetic order in a metal."], "structure": {"cell": {"a": 4.479, "c": 10.023}, "sites": [["Eu", "2a", 0, 0, 0], ["Pt", "2a", 0, 0, 0.3499], ["Ge", "2a", 0, 0, 0.594], ["Ge", "4b", 0, 0.5, 0.2408]], "relaxed_in": "r²SCAN", "starting_structure": "a measured one from the Crystallography Open Database"}, "values": {"unscreened_plasma_energy_of_free_electrons_eV": 3.84, "least_unscreened_plasma_energy_over_polarisations_eV": 2.78, "polarisation_of_plasmon_and_onset": "across c", "lowest_plasmon_eV": 14.7, "interband_onset_eV": null, "reflectance_percent": {"450 nm": 50, "550 nm": 50, "633 nm": 54, "650 nm": 55}, "permittivity_at_633_nm": {"ε1": 0.5, "ε2": 19}, "dip_in_reflectance": {"wavelength_nm": 490, "reflectance_percent": 49}, "interband_ε2": {"0.5 eV": 92, "0.75 eV": 42, "1 eV": 27, "1.25 eV": 22, "1.5 eV": 24, "2 eV": 18, "3 eV": 19, "5 eV": 8.1}, "colour_CIELAB": {"L*": 77, "a*": 3, "b*": 1, "C*": 3}, "sunlight_absorbed_by_an_opaque_piece_percent": 42, "daylight_through_a_10_nm_film_percent": 26, "width_of_hyperbolic_range_eV": 0.0, "absorption_of_a_small_sphere_in_water_um2_per_um3": {"400 to 700 nm": 13, "700 to 1350 nm": 5.5}, "mean_interband_ε2_from_800_to_2500_nm": 36}, "ground_state": {"method": "r²SCAN", "program": "dft", "energy_above_hull_meV_per_atom": 0, "magnetic_order": "antiferromagnetic"}, "notes_on_the_results": {"notes": ["The DFT code found the electrons' ground state again for the spectrum, with its own PAW datasets, at the structure that an earlier build had relaxed. The spectrum's ε₁ includes, at each photon energy, the part from the empty bands above those that are summed, and from the atoms' cores where their datasets allow that.", "The free electrons' plasma energy is 3.84 eV (4.3 across c and 2.8 along c). The plasmon is given for light polarised across c, where the crystal conducts best. That polarisation's ε₁ first rises through zero at 2.56 eV, but with an ε₂ of 16 that is too damped to count as a plasmon. The lowest zero that is sharp, or has little loss, is the plasmon at 14.70 eV.", "For light polarised across c, the ε₂ of the transitions between bands is already over 1 at 0.3 eV, the lowest energy that is looked at, so no onset is given. A clear window, in which it stays under 1 just above the plasmon, is looked for only where the plasmon lies under 5 eV.", "At 633 nm, by axis, ε is −4.3 + 18i across c and 10 + 19i along c. Depending on the polarisation, it reflects 57% across c and 48% along c, a contrast of 9 points.", "The absorption of a small sphere of it in water has no strong, clear peak between 0.5 and 5 eV, but rises to 66 μm² per μm³ by 5 eV. The sphere's plasmon needs ε₁ near −3.5 and a small ε₂.", "From 1.15 eV to 2.56 eV, ε₁ is negative for one polarisation and positive for another, and that is the widest of several such stretches. But to count as hyperbolic it has to be larger in size than ε₂ in both, and no such range is 0.05 eV wide. Within that stretch it comes nearest at 1.68 eV, where ε is −9.2 + 23i across c and 12 + 15i along c."]}, "run_times": {"this_property": ["r²SCAN single point with independent-particle optics (10 atoms, 432 k-points, 94 empty bands, k·p interpolation between the k-points, spin-polarised): 63 s on 16 vCPUs (Intel Xeon)."]}}